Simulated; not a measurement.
{"formula": "CoRh3Ir12", "space_group": "P4/mmm", "property": "magnetic ground state among collinear orders", "method": {"name": "r²SCAN", "program": "dft", "known_error": "On metals of V to Ni other than oxides and halides in our tests, it told rightly whether a magnet has a net moment or is an antiferromagnet in 82 of 96, made strong magnets' net moments 14% too large on average, and gave moments to 13 of 22 that have no magnetic order. Its competing phases and elements may have used any of our builds. Put on one zero, their energies agreed within 0.13 meV per atom in nine of ten, but about one magnetic run in fifty ended in another state."}, "notes": ["The moments are spins alone, and a site's is that within a sphere whose radius is about 0.4 of its atom's shortest bond.", "A label such as Rh1 counts that element's sites, in the structure's order.", "The values with spin–orbit coupling rest on a further run, with no atom moved and the spins started along c. All the others leave it out.", "r²SCAN puts the magnetic metals Cr, Fe and Co too low in energy beside many of their compounds, so one that has been made can seem unstable, most of all where that element is among its competing phases.", "Plain r²SCAN's moments in the antiferromagnetic metals that we tested were about right where the measured ones are large, but 1 to 2 μB too high where those are about 2 μB or less. Plain r²SCAN also gives moments, small or large, to many metals that have no magnetic order."], "caution": "Some of these results are doubtful; see the notes after them.", "structure": {"cell": {"a": 3.822, "c": 15.27}, "sites": [["Co", "1a", 0, 0, 0], ["Rh", "1b", 0, 0, 0.5], ["Rh", "2g", 0, 0, 0.2485], ["Ir", "1c", 0.5, 0.5, 0], ["Ir", "1d", 0.5, 0.5, 0.5], ["Ir", "2h", 0.5, 0.5, 0.2488], ["Ir", "4i", 0, 0.5, 0.1228], ["Ir", "4i", 0, 0.5, 0.374]], "relaxed_in": "r²SCAN", "starting_structure": "a calculated one from the Alexandria database"}, "values": {"magnetic_order": "antiferromagnetic", "kind_of_order_is_decided_in_this_method": true, "net_moment_μB_per_formula_unit": 0.0, "site_moments_μB": {"Co": [2.05, -2.05], "Rh1": [0.09, -0.09], "Ir4": [0.09, -0.09, 0.0]}, "with_spin_orbit": {"sizes_of_spin_moments_μB": {"Co": 2.01}}, "without_it_on_the_same_k_points": {"sizes_of_spin_moments_μB": {"Co": 2.05}}, "list_of_orders": [{"order": "the ground state's order (spins opposed in half of the Co–Co pairs at 3.83 Å and none at 15.25 Å)", "energy_meV_per_magnetic_atom": -39}, {"order": "spins opposed in half of the Co–Co pairs at 3.83 Å and all at 15.25 Å", "energy_meV_per_magnetic_atom": -9.8}, {"order": "parallel spins", "energy_meV_per_magnetic_atom": 0}, {"order": "spins opposed in none of the Co–Co pairs at 3.83 Å and all at 15.25 Å", "energy_meV_per_magnetic_atom": 16.1}, {"order": "spins opposed in all of the Co–Co pairs at 3.83 Å and none at 15.25 Å", "energy_meV_per_magnetic_atom": 38}]}, "ground_state": {"method": "r²SCAN", "program": "dft", "energy_above_hull_meV_per_atom": 19}, "notes_on_the_results": {"notes": ["By their coarse meshes of k-points, the list's energies can be several meV off.", "Spins are opposed in half of the Co–Co pairs at 3.82 Å and in all at 5.41 Å. The spins form alternating (100) layers, 3.8 Å apart.", "This is the lowest state found from eight collinear starts. The list's distances and energies, per Co, are from rougher runs with fewer k-points, on the structure relaxed from parallel spins. With the two compared states relaxed and with the full k-points, this state lies 51 meV per Co below parallel spins. The list leaves out further states, from +47 up."]}}